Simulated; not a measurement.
{"formula": "PmRhTeO6", "space_group": "P-31c", "property": "Bader charges", "method": {"name": "r²SCAN, with Bader's analysis of the density", "program": "our DFT code", "known_error": "In our tests on ten compounds of lanthanides with 4f in the core, our DFT code's charge on the lanthanide was 0.03 to 0.08 e higher than VASP's, and no other element's differed by more."}, "notes": ["A Bader charge is not an oxidation state: in a salt it's usually smaller, and in an alloy it also counts how the atoms share the space.", "Our own script averages the atoms' charges, and gives any maximum of the density on a bond between two like atoms of a non-metal or metalloid to those atoms.", "The values leave out spin–orbit coupling.", "The remaining notes are on the crystal's structure and ground state.", "Pm is calculated as trivalent, with its 4f electrons held in the core, so their moment and levels are left out. Its PAW file is pslibrary's, regenerated with an added f projector that was set by agreement with VASP.", "The gap in r²SCAN is usually too narrow, but the 4f levels that are left out, above all Pr's and Tb's, can really lie inside a wide gap, and make the real one narrower still.", "The ground state's values with spin–orbit coupling are our DFT code's without it, plus the changes that VASP finds in r²SCAN, since our DFT code can't add it with our PAW files that hold 4f electrons in the core."], "structure": {"cell": {"a": 5.218, "c": 10.057}, "sites": [["Pm", "2b", 0, 0, 0], ["Rh", "2c", "1/3", "2/3", 0.25], ["Te", "2d", "2/3", "1/3", 0.25], ["O", "12i", 0.0137, 0.3689, 0.6427]], "relaxed_in": "r²SCAN", "starting_structure": "a calculated one from the Alexandria database"}, "values": {"mean_charges_e": {"Pm": 2.35, "Rh": 1.41, "Te": 3.37, "O": -1.19}, "mean_basin_volumes_Å3": {"Pm": 16.6, "Rh": 12.0, "Te": 8.7, "O": 13.6}}, "ground_state": {"method": "r²SCAN", "program": "our DFT code", "energy_above_hull_meV_per_atom": 0, "magnetic_order_without_4f_moments": "none"}, "run_times": {"this_property": ["Our DFT code, r²SCAN single point with Bader charges (18 atoms, 196 k-points): 18 s on 4 vCPUs (Intel Xeon)."]}}